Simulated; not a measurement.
{"fragment": "Al(CH3)3Br", "formula": "AlC3H9Br", "face": "Mo(321)", "about": "Part of a network of reactions for the thermal atomic layer deposition of Mo on itself. The slab was cut from the crystal at rev-vdW-DF2's lattice (a = 3.149 Å), and is 8.2 Å thick, with its lowest 45% of atoms held. It has narrow (110) terraces, between close-packed steps. In rev-vdW-DF2's tests of this slab with Cl, CO and an adatom, a finer k-mesh than the energies' moved an energy of adsorption by up to 0.02 eV (0.9%), a wider cell (where the site was the same) by 0.010 eV (0.5%), and more held layers by 0.007 eV (0.4%), where the percentages are of those energies' mean size.", "method": "Plane-wave PAW DFT. rev-vdW-DF2 made the structures and vibrations, from starts that learned potentials proposed, and r²SCAN+rVV10, optB88-vdW and RPBE are single points on those structures. optB88-vdW is close kin to rev-vdW-DF2, so their agreement shows little, and RPBE has no dispersion, so it binds large fragments too weakly. A star marks what is adsorbed. Each fragment is alone in its cell on a clean face, where a film that grows is crowded and rough. Energies are electronic, with no zero-point energy unless they say so. The slab is Mo66, with its lowest 30 atoms held, in a cell of 1.11 nm² by 27.5 Å, with a dipole correction. Its k-mesh is 2×2 shifted for structures and 3×3 for energies, which are extrapolated from a Gaussian smearing of 0.2 eV. Each energy had a search for lower electronic states. rev-vdW-DF2's also tested for a magnet, and the other methods have spin only where it found one. Free molecules and solids were relaxed in rev-vdW-DF2 too, in cells and meshes of their own, and each method has one cutoff for them and the slab. Atoms count as bonded within 1.22 times the sum of their covalent radii plus 0.1 Å, and hollows of different stacking aren't told apart. Wavenumbers are with the slab held still, so by the reduced mass the stretch of a bond to one of its atoms is too low, by up to about half where that atom is much the lighter.", "search": "The learned potential PET-MAD relaxed 112 starts, which were made by docking it at random sites. It then tried 96 changes to the lowest. Another learned potential relaxed 144 more starts. DFT relaxed 3 of the proposed structures.", "known_errors": ["Against 9 binding energies of H, O and small molecules on Ru, Rh and Ir, derived from measurements, the mean absolute error was 0.33 eV (29% of the mean size) in rev-vdW-DF2, 0.49 (43%) in r²SCAN+rVV10, 0.33 (29%) in optB88-vdW and 0.29 (25%) in RPBE. In rev-vdW-DF2, all of them were too strong. RPBE's error is mostly that of NH₃ and two alkanes, which it binds too weakly or not at all. In rev-vdW-DF2, 7 differences between them of over 0.2 eV (0.61 on average) were 25% off, and 100% had the right sign. So rev-vdW-DF2 missed our pass mark (0.2 eV and 25%, with differences under 50% off and 85% right in sign). Trends between faces are barely tested. No measured case had a halogen, a precursor or a large ligand, or was on Mo or a compound.", "In all 26 whole reactions that were checked against tabulated enthalpies (of metal halides, carbonyls and RuO₄), all four methods put the way from the gaseous precursor to the film too far uphill, by a mean 1.6 to 1.9 eV a molecule (47% to 57% of the mean size). Their spread doesn't show this error, and how it's shared among the steps is unknown.", "A random 75 early fragments were searched again, about three times as hard and from another seed. In rev-vdW-DF2 that found a state over 0.1 eV lower (3% of a mean formation energy) in 6 of them, by at most 0.8 eV. The larger ones among them had had about 50 to 65 starts on PET-MAD, where later ones have 112."], "first_starts_that_became_something_else_on_PET-MAD": {"Al(CH3)2* + CH3* + Br*": 25, "Al(CH3)3* + Br*": 24, "Al(CH3)* + 2 CH3* + Br*": 21, "Al(CH3)2Br* + CH3*": 10, "others": 1}, "formation_energy_eV": {"reaction": "Al(solid) + HBr(g) + 3 CH4(g) → Al(CH3)3Br* + 2 H2(g)", "rev-vdW-DF2": -1.53, "r²SCAN+rVV10": -1.82, "optB88-vdW": -1.82, "RPBE": -0.02, "range": "1.80 eV, 139% of their mean size (0.29 eV without RPBE)", "signs": "too near zero to tell"}, "in_rev-vdW-DF2": {"bonded": "Br to 2 Mo; C to 1 Mo", "bonds_to_the_slab_Å": {"Br2–Mo(s)": [2.7, 2.71], "C11–Mo(s)": [2.6]}, "own_bonds_Å": {"Al1–Br2": 2.71, "Al1–C3": 1.96, "Al1–C7": 1.99, "Al1–C11": 2.02}, "bader_charge_e": -0.65, "bader_charges_e": {"Al1": 2.26, "Br2": -0.64, "C3": -0.71, "C7": -0.74, "C11": -0.74}, "work_function_eV": {"clean": 4.45, "with_it": 4.25}, "d_band_centre_of_the_bonded_atoms_when_clean_eV": -0.15, "largest_move_of_a_slab_atom_Å": 0.12, "wavenumbers_cm-1": "43 51 64 81 88 94 114 120 135 147 169 169 196 215 282 501 563 588 614 634 671 701 743 847 1030 1048 1182 1350 1355 1375 1394 1402 1405 2694 2704 2801 2884 2929 2984 2995 3003 3010", "structure_Å": "Al1 0.00 0.00 3.13; Br2 -2.59 -0.06 2.35; C3 -0.30 0.17 5.06; H4 0.66 0.17 5.60; H5 -0.82 1.11 5.32; H6 -0.90 -0.66 5.47; C7 0.71 1.53 2.07; H8 0.01 1.62 1.20; H9 0.73 2.49 2.60; H10 1.74 1.27 1.75; C11 0.54 -1.81 2.41; H12 1.13 -2.43 3.11; H13 1.19 -1.56 1.53; H14 -0.39 -2.37 2.16; Mo(s) -3.72 0.85 0.06; Mo(s) -1.77 -1.08 0.00; Mo(s) 0.32 -2.95 0.09"}, "doubts": ["Some of these results are doubtful; see the notes after them."], "notes_on_the_results": {"doubts": ["In DFT 2 of its 3 starts didn't stay whole, and the lowest of those became Al(CH3)* + 2 CH3* + Br*, so this minimum may be a high and short-lived one, whose energy is no guide to how strongly the face binds it."]}, "run_times": ["a search for a fragment's poses with the learned potential PET-MAD (80 atoms): 596 s on 16 vCPUs (AMD EPYC).", "relaxations with a learned potential, and not DFT (80 atoms): 30 s on one shared H100.", "rev-vdW-DF2 relaxation of a slab, 4 runs (66 to 80 atoms): 29 to 1,166 s each on 16 vCPUs (AMD EPYC, Intel Xeon).", "rev-vdW-DF2 single point on a slab, with a search for lower electronic states, 3 runs (66 to 80 atoms): 27 to 348 s each on 16 vCPUs (AMD EPYC).", "r²SCAN+rVV10 single point on a slab, with a search for lower electronic states, 2 runs (66 to 80 atoms): 185 to 431 s each on 16 vCPUs (AMD EPYC, Intel Xeon).", "optB88-vdW single point on a slab, with a search for lower electronic states, 2 runs (66 to 80 atoms): 40 to 63 s each on 16 vCPUs (AMD EPYC).", "RPBE single point on a slab, with a search for lower electronic states, 2 runs (66 to 80 atoms): 35 to 48 s each on 16 vCPUs (AMD EPYC).", "rev-vdW-DF2 force constants of an adsorbate by finite differences in the DFT code, 3 runs (80 atoms): 470 to 957 s each on 16 vCPUs (AMD EPYC, Intel Xeon)."]}